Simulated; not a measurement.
{"formula": "HfSnO4", "space_group": "I-4m2", "property": "piezoelectric response", "method": {"name": "r²SCAN, from the Berry phases and stresses of strained cells, the Born charges and the vibrations at Γ, at 0 K", "program": "dft", "known_error": "In our tests of r²SCAN on three crystals like wurtzite, d₃₃ was 2 to 20% from the measured one, and a soft crystal's coefficients, or those whose electrons' and atoms' parts largely cancel, can be much further off."}, "notes": ["The coefficients are the independent ones of one domain, in Voigt's notation, with x along a and y in the plane of a and b. e is for a held strain, and d for a free crystal. Both change sign in the inverted crystal.", "The values leave out spin–orbit coupling.", "The remaining notes are on the crystal's structure and ground state.", "The gap in r²SCAN is typically 20 to 30% too narrow, by our tests."], "values": {"largest_longitudinal_e_C_per_m2": 0.06, "largest_longitudinal_d_pC_per_N": 0.3, "largest_shear_d_pC_per_N": 2.1, "size_of_hydrostatic_d_pC_per_N": 0.0, "largest_longitudinal_g_mV_m_per_N": 3.4, "largest_thickness_coupling_k2_percent": 0.0, "largest_shear_thickness_coupling_k2_percent": 0.2, "largest_clamped_film_e31f_C_per_m2": 0.26, "largest_harvesting_figure_GPa": 0.75, "e_C_per_m2": {"e15": 0.06, "e31": -0.26}, "d_pC_per_N": {"d15": 1.9, "d31": -1.1}, "elastic_constants_GPa": {"C11": 339, "C12": 99.1, "C13": 139, "C33": 235, "C44": 29.7, "C66": 40.0}}, "structure": {"cell": {"a": 3.962, "c": 10.615}, "sites": [["Hf", "2a", 0, 0, 0], ["Sn", "2c", 0, 0.5, 0.25], ["O", "4e", 0, 0, 0.202], ["O", "4f", 0, 0.5, 0.0521]], "relaxed_in": "r²SCAN", "starting_structure": "a calculated one from the Alexandria database"}, "ground_state": {"method": "r²SCAN", "program": "dft", "energy_above_hull_meV_per_atom": 75, "magnetic_order": "none"}, "notes_on_the_results": {"notes": ["The longitudinal e is largest in size along (x, y, z) = (0.82, 0.00, 0.58), at −0.06 C/m². Of that, +0.13 comes from the electrons with the atoms held, and −0.19 from the atoms' shifts, to which the vibration at 132 cm⁻¹ (47% Sn, 38% Hf and 15% O, by kinetic energy) gives −0.22.", "A plate's most nearly longitudinal thickness vibration has a coupling k² of under 0.1%, however the plate is cut. A shear thickness vibration's k² is up to 0.2%, with the normal along (x, y, z) = (0.40, 0.40, 0.82). Its motion is along (x, y, z) = (0.71, −0.71, 0.00), with an e of 0.09 C/m² in size and a stiffness at zero field of 58.9 GPa. The static permittivity along that normal is 9.9.", "In a film that its substrate holds in the plane, the transverse coefficient e₃₁,f, which is the charge on its faces for a stretch in the plane, is up to 0.26 C/m² in size, with the film's normal along c. With that normal, e₃₁,f is −0.26 C/m² for a stretch along (x, y, z) = (1.00, 0.00, 0.00), against +0.26 for one across that. Of the −0.26, +0.06 comes from the electrons with the atoms held, and −0.32 from the atoms' shifts, which follow the vibration at 258 cm⁻¹ (52% Sn and 46% Hf, by kinetic energy). The harvesting figure e₃₁,f²/ε is up to 0.75 GPa, with the normal along c, where the film's relative permittivity is 9.8.", "In size, the largest longitudinal d is 0.3 pC/N, along (x, y, z) = (0.82, 0.00, 0.58). The largest voltage coefficient g of a plate with electrodes on its faces, which is d over the free crystal's permittivity, both along its normal, is 3.4 mV m/N, along (x, y, z) = (0.81, 0.00, 0.58). The largest shear coefficient of any cut is 2.1 pC/N in size, with the field along c, and the shear in the plane normal to the field. The crystal isn't polar, so an equal pressure on all sides gives no polarisation.", "The remaining notes are on the crystal's structure and ground state.", "Another structure of this formula, one from Alexandria in space group I4_1md, lies 26 meV per atom below the crystal."]}, "run_times": {"this_property": ["r²SCAN DFPT Γ-point phonons, permittivity and Born charges with their ground state (6 atoms, 128 k-points, further k-points of its own for the field's response): 40 s on 4 vCPUs (AMD EPYC).", "r²SCAN single point with Berry-phase polarisation, 5 runs (6 atoms, 7×7×7 k-mesh): 8 to 17 s each on 4 vCPUs (AMD EPYC), summing to 63 s.", "Together these used 6.9 vCPU-minutes."]}}